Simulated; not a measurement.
{"material": "amorphous SiO₂/largely crystalline HfO₂ with an oxide layer of 75% Sc and 25% Ba", "family": "dipole layers between amorphous silica and largely crystalline hafnia", "design": {"dopant": "Ba", "codopant": "Sc", "share": 75}, "added_cations_1e14_per_cm2": {"Ba": 1.81, "Sc": 5.44}, "method": "Learned potentials made this structure. NEP89 quenched the two films, and PET-MAD relaxed them, and then, with every mass set to 25 u, melted the middle of the stack at 5000 K, held it at 3200 K for 4.5 ps, cooled it to 1400 K in 9 ps and then to 100 K, and relaxed it. r²SCAN at 500 eV (PAW, Γ point, dipole correction) then relaxed it for up to 12 steps, towards 0.12 eV/Å. Atoms tagged 0 stayed where the potentials put them, and those tagged 2 moved as one body. The undoped stacks' and crystalline oxides' values were calculated beforehand in the DFT code, with the same PAW files. A threshold shift is the vacuum step of a blank, which is the same stack with a layer of HfO₂, less this stack's.", "check_against_measurements": "This method missed its check: for six elements, differences between mean shifts were 0.32 V off, where 0.25 was allowed and predicting no change gives 0.44. That supports a large change's direction, and not its size. The other quantities are unchecked. No measured shift was compared for Ba. Measured with Sc alone, in other stacks: −0.05 V for a whole film of its oxide, with fixed charge taken out (Adachi et al., ECS Transactions 11(4), 157, 2007).", "limits": "There is no silicon channel, gate metal or fixed charge, and the layer was put at the interface by hand. The potentials have no explicit long-range electrostatics. PET-MAD's energies favour large dipoles more than r²SCAN's do, so it probably exaggerates differences between layers. The slab's free faces can set its gap. The melt's height is fixed by an assumed volume for each oxide, which the added thickness mostly repeats.", "note": "This is one small glass. Its step scatters from glass to glass by 0.6 to 1.2 V, depending on the layer, so only the mean of many is a prediction. A state's shares are as the DFT code divides it among the atoms, and another division would give other shares.", "zero_of_the_shifts": "The blank only adds HfO₂ to HfO₂, which should shift nothing, yet its vacuum step lies 0.26 ± 0.05 V from that of the stack with no layer, for an unknown cause. So the zero of these shifts is unsure by about that much, and those from the blank were mostly more negative than the measured ones.", "threshold_shift_of_all_cells_V": {"mean": -0.555, "standard_error": 0.081, "cells": 128, "mean_from_the_stack_with_no_layer": -0.291}, "r2SCAN": {"vacuum_step_hafnia_less_silica_eV": -0.737, "slab_gap_eV": 4.258, "highest_filled_state_shares": {"Si": 0.0, "O": 0.93, "Hf": 0.03, "Sc": 0.03, "Ba": 0.0}, "lowest_empty_state_shares": {"Si": 0.01, "O": 0.41, "Hf": 0.39, "Sc": 0.04, "Ba": 0.15}, "threshold_shift_V": -0.889, "largest_force_left_eV_per_angstrom": 0.081, "dopants": {"Ba": {"effective_coordination_number": 5.66, "oxygen_bond_angstrom": 2.701, "share_of_its_oxygens_on_Si": 0.45, "share_of_its_oxygens_on_Hf": 0.36}, "Sc": {"effective_coordination_number": 4.59, "oxygen_bond_angstrom": 2.042, "share_of_its_oxygens_on_Si": 0.59, "share_of_its_oxygens_on_Hf": 0.41}}, "Si_O_Si_bridges": 42, "oxygens_on_one_Si": 12, "O_O_bonds": 0}, "structure_from_the_learned_potentials": {"cell_angstrom": [10.5, 10.5, 29.0], "elements": "Si Si O O Si O O Si O Si Si Si O O O O Si Si O O O O Si O O O O O Si O Si O O O O O Si O Si O Si O O O O O O O O O Si O Si Si Si Si O Si O O O O O Si Si O O O O O O Si O O O O O O Hf O O O O O Hf O O Hf O Hf O O Hf O O O Hf Hf O Hf Hf O O Hf O O O O Hf Hf O Hf Hf Hf O O O O Hf O O O O O O O Hf O Hf Hf O O Hf O O O O Hf Hf Hf O Hf O O O Sc O Sc O Ba Sc O O O O O Ba O Sc Sc O O Sc", "tags": "1001111011100101110100101010010110101001110001111110100011100001001110101122122121122222211111211212222112122221212111122211111121222121212111221111111111111111111", "positions_angstrom": [[5.098, 5.608, 14.141], [10.06, 7.42, 6.351], [2.42, 7.739, 7.489], [3.807, 8.377, 9.836], [6.739, 1.39, 14.564], [0.346, 3.224, 9.5], [6.477, 5.664, 10.282], [6.4, 3.985, 6.897], [6.466, 0.505, 10.98], [1.313, 3.513, 14.703], [9.211, 3.16, 13.323], [7.18, 6.887, 6.044], [9.618, 8.591, 7.403], [4.168, 0.857, 12.356], [2.889, 2.609, 8.413], [0.642, 8.737, 9.188], [9.482, 2.852, 10.33], [7.866, 5.314, 9.469], [6.654, 5.325, 5.955], [9.72, 2.497, 11.926], [2.307, 5.9, 5.694], [6.117, 7.909, 5.314], [5.093, 5.272, 11.093], [0.992, 3.598, 6.887], [4.276, 4.292, 10.052], [8.722, 7.001, 5.485], [10.182, 8.569, 11.435], [6.251, 1.048, 8.461], [8.091, 9.01, 7.767], [4.526, 4.546, 15.267], [3.432, 8.661, 8.339], [1.37, 0.074, 10.696], [1.557, 4.206, 13.293], [0.709, 1.144, 8.335], [8.651, 4.233, 10.373], [4.889, 4.062, 7.467], [10.305, 7.547, 10.089], [2.571, 5.163, 8.168], [4.986, 8.916, 5.939], [2.407, 8.446, 12.04], [1.306, 10.277, 9.073], [1.063, 10.105, 13.298], [0.806, 8.001, 5.447], [0.138, 6.085, 7.112], [6.625, 2.439, 6.316], [0.163, 9.635, 17.968], [8.562, 1.641, 9.742], [0.72, 6.349, 10.611], [7.847, 2.457, 13.928], [8.875, 6.713, 9.552], [3.866, 8.095, 11.388], [2.778, 10.134, 8.332], [1.021, 9.439, 11.838], [1.266, 2.675, 8.222], [3.678, 4.028, 8.533], [6.469, 0.862, 6.836], [4.138, 6.535, 11.43], [5.512, 0.035, 12.188], [5.318, 4.826, 12.664], [7.447, 4.266, 8.096], [7.717, 10.283, 6.78], [4.834, 8.659, 7.545], [3.55, 8.438, 5.252], [7.311, 0.604, 9.625], [1.484, 5.181, 6.942], [7.299, 7.582, 7.53], [2.354, 2.299, 15.002], [7.906, 9.616, 9.258], [5.258, 1.835, 14.916], [5.354, 0.035, 5.911], [5.087, 8.932, 12.092], [2.321, 7.546, 5.874], [3.104, 1.667, 17.782], [1.869, 7.534, 16.253], [3.697, 4.306, 23.697], [6.142, 7.8, 23.744], [7.936, 6.294, 18.081], [6.462, 6.048, 21.932], [7.579, 0.8, 22.212], [5.632, 2.594, 17.843], [3.741, 6.045, 21.736], [8.216, 2.137, 18.172], [2.59, 7.855, 20.08], [8.996, 9.548, 21.735], [7.58, 4.299, 22.218], [8.95, 7.8, 23.693], [3.696, 0.801, 23.687], [2.331, 7.797, 22.214], [6.138, 0.795, 23.737], [1.342, 4.395, 18.258], [5.152, 0.847, 19.715], [10.423, 4.296, 19.803], [9.294, 9.57, 19.6], [0.339, 2.538, 17.878], [8.944, 0.802, 23.689], [2.643, 6.231, 18.206], [1.385, 7.894, 18.278], [10.244, 6.048, 23.321], [10.376, 7.826, 19.768], [2.331, 4.299, 22.218], [4.996, 9.546, 23.316], [6.461, 2.55, 21.93], [1.216, 9.548, 21.934], [6.692, 4.46, 18.198], [1.311, 4.574, 15.961], [6.141, 4.295, 23.748], [10.433, 0.818, 19.881], [8.99, 2.553, 21.736], [4.993, 6.046, 23.324], [2.328, 0.8, 22.217], [3.74, 2.556, 21.738], [9.304, 6.076, 19.593], [7.582, 7.798, 22.218], [4.03, 2.597, 19.423], [1.212, 6.047, 21.927], [7.899, 9.454, 18.126], [0.506, 7.029, 13.804], [5.125, 7.784, 19.944], [9.403, 2.544, 19.702], [8.948, 4.306, 23.694], [3.744, 9.546, 21.732], [1.211, 2.548, 21.927], [2.598, 0.812, 20.1], [7.896, 4.093, 16.537], [2.574, 4.208, 20.003], [0.132, 6.04, 17.983], [1.444, 0.702, 18.424], [5.432, 6.16, 17.951], [10.243, 9.547, 23.323], [4.036, 5.997, 19.633], [0.892, 7.796, 23.744], [0.887, 0.8, 23.746], [4.993, 2.548, 23.323], [5.185, 4.3, 19.736], [0.891, 4.296, 23.744], [7.877, 4.305, 19.883], [3.7, 7.799, 23.686], [4.006, 9.557, 19.622], [10.242, 2.549, 23.321], [6.61, 7.831, 18.598], [5.439, 9.466, 17.97], [6.678, 0.723, 18.357], [6.467, 9.547, 21.924], [8.99, 6.05, 21.735], [10.251, 2.803, 14.636], [2.079, 8.116, 14.378], [3.315, 9.703, 14.762], [8.86, 2.465, 16.343], [6.529, 0.123, 13.512], [9.048, 6.231, 15.476], [3.087, 5.768, 16.221], [7.876, 7.806, 20.147], [3.313, 4.073, 17.554], [7.82, 0.696, 20.093], [2.666, 9.523, 18.145], [6.408, 6.415, 14.606], [5.514, 8.777, 15.247], [9.218, 4.754, 13.238], [2.778, 0.705, 13.751], [4.077, 2.726, 16.245], [3.802, 6.729, 14.377], [7.47, 0.933, 15.963], [0.453, 5.659, 12.476]]}, "structure_after_r2SCAN": {"cell_angstrom": [10.5, 10.5, 29.0], "elements": "Si Si O O Si O O Si O Si Si Si O O O O Si Si O O O O Si O O O O O Si O Si O O O O O Si O Si O Si O O O O O O O O O Si O Si Si Si Si O Si O O O O O Si Si O O O O O O Si O O O O O O Hf O O O O O Hf O O Hf O Hf O O Hf O O O Hf Hf O Hf Hf O O Hf O O O O Hf Hf O Hf Hf Hf O O O O Hf O O O O O O O Hf O Hf Hf O O Hf O O O O Hf Hf Hf O Hf O O O Sc O Sc O Ba Sc O O O O O Ba O Sc Sc O O Sc", "tags": "1001111011100101110100101010010110101001110001111110100011100001001110101122122121122222211111211212222112122221212111122211111121222121212111221111111111111111111", "positions_angstrom": [[5.274, 5.423, 14.052], [10.06, 7.42, 6.351], [2.42, 7.739, 7.489], [3.821, 8.284, 9.797], [6.887, 1.172, 14.445], [0.361, 3.247, 9.48], [6.496, 5.655, 10.223], [6.4, 3.985, 6.897], [6.544, 0.506, 10.953], [1.479, 3.315, 14.554], [9.343, 2.991, 13.253], [7.18, 6.887, 6.044], [9.618, 8.591, 7.403], [4.241, 0.708, 12.24], [2.889, 2.609, 8.413], [0.642, 8.719, 9.159], [9.499, 2.826, 10.277], [7.893, 5.289, 9.452], [6.654, 5.325, 5.955], [9.79, 2.367, 11.821], [2.307, 5.9, 5.694], [6.117, 7.909, 5.314], [5.146, 5.208, 11.047], [0.992, 3.598, 6.887], [4.294, 4.247, 10.031], [8.722, 7.001, 5.485], [10.217, 8.472, 11.413], [6.251, 1.048, 8.461], [8.091, 9.01, 7.767], [4.744, 4.329, 15.154], [3.432, 8.661, 8.339], [1.383, 0.011, 10.7], [1.691, 4.007, 13.139], [0.709, 1.144, 8.335], [8.663, 4.202, 10.368], [4.889, 4.062, 7.467], [10.338, 7.492, 10.05], [2.571, 5.163, 8.168], [4.986, 8.916, 5.939], [2.464, 8.377, 11.983], [1.302, 10.262, 9.074], [1.086, 9.982, 13.282], [0.806, 8.001, 5.447], [0.138, 6.085, 7.112], [6.625, 2.439, 6.316], [0.3, 9.347, 17.777], [8.59, 1.646, 9.626], [0.774, 6.287, 10.499], [8.005, 2.246, 13.849], [8.901, 6.677, 9.512], [3.919, 8.005, 11.342], [2.778, 10.134, 8.332], [1.051, 9.339, 11.819], [1.266, 2.675, 8.222], [3.678, 4.028, 8.533], [6.469, 0.862, 6.836], [4.176, 6.444, 11.425], [5.598, -0.09, 12.106], [5.448, 4.683, 12.563], [7.447, 4.266, 8.096], [7.717, 10.283, 6.78], [4.834, 8.659, 7.545], [3.55, 8.438, 5.252], [7.346, 0.606, 9.588], [1.484, 5.181, 6.942], [7.299, 7.582, 7.53], [2.512, 2.1, 14.851], [7.927, 9.609, 9.251], [5.404, 1.619, 14.751], [5.354, 0.035, 5.911], [5.187, 8.812, 11.98], [2.321, 7.546, 5.874], [3.229, 1.421, 17.602], [2.046, 7.26, 16.124], [3.872, 3.992, 23.492], [6.318, 7.486, 23.54], [8.05, 5.983, 17.901], [6.637, 5.734, 21.728], [7.754, 0.486, 22.008], [5.781, 2.296, 17.649], [3.916, 5.731, 21.532], [8.355, 1.848, 17.998], [2.75, 7.577, 19.882], [9.171, 9.234, 21.531], [7.755, 3.985, 22.014], [9.125, 7.487, 23.489], [3.871, 0.487, 23.483], [2.506, 7.483, 22.01], [6.313, 0.482, 23.533], [1.495, 4.108, 18.066], [5.313, 0.549, 19.52], [10.596, 4.004, 19.615], [9.438, 9.272, 19.394], [0.469, 2.25, 17.668], [9.119, 0.488, 23.484], [2.733, 5.925, 18.076], [1.527, 7.61, 18.126], [10.419, 5.734, 23.117], [10.522, 7.525, 19.58], [2.506, 3.986, 22.014], [5.171, 9.232, 23.112], [6.636, 2.236, 21.726], [1.391, 9.235, 21.73], [6.847, 4.163, 18.001], [1.518, 4.352, 15.816], [6.316, 3.981, 23.544], [10.595, 0.521, 19.686], [9.165, 2.24, 21.532], [5.168, 5.733, 23.12], [2.503, 0.486, 22.012], [3.916, 2.242, 21.533], [9.452, 5.771, 19.394], [7.757, 7.484, 22.013], [4.195, 2.299, 19.246], [1.387, 5.734, 21.723], [8.041, 9.141, 17.912], [0.67, 6.817, 13.648], [5.276, 7.473, 19.752], [9.575, 2.254, 19.504], [9.123, 3.992, 23.49], [3.919, 9.232, 21.527], [1.386, 2.235, 21.722], [2.764, 0.507, 19.899], [8.068, 3.805, 16.363], [2.741, 3.886, 19.817], [0.252, 5.742, 17.786], [1.592, 0.41, 18.236], [5.54, 5.864, 17.74], [10.418, 9.234, 23.119], [4.194, 5.673, 19.434], [1.068, 7.482, 23.54], [1.062, 0.486, 23.541], [5.168, 2.235, 23.118], [5.364, 4.001, 19.554], [1.066, 3.982, 23.54], [8.051, 3.997, 19.678], [3.875, 7.485, 23.482], [4.159, 9.263, 19.422], [10.417, 2.235, 23.116], [6.744, 7.527, 18.411], [5.574, 9.174, 17.786], [6.834, 0.426, 18.169], [6.642, 9.233, 21.72], [9.165, 5.736, 21.531], [10.421, 2.604, 14.506], [2.239, 7.873, 14.287], [3.444, 9.486, 14.604], [9.037, 2.175, 16.192], [6.661, -0.08, 13.388], [9.205, 6.046, 15.36], [3.32, 5.535, 16.127], [8.032, 7.502, 19.938], [3.524, 3.832, 17.418], [7.985, 0.372, 19.889], [2.808, 9.242, 17.953], [6.577, 6.249, 14.496], [5.672, 8.594, 15.104], [9.36, 4.581, 13.172], [2.867, 0.5, 13.628], [4.243, 2.483, 16.099], [3.972, 6.514, 14.282], [7.6, 0.651, 15.821], [0.58, 5.462, 12.33]]}, "run_times": ["melt and quench of 2 cells with the learned potential PET-MAD, 64 runs (163 atoms): 2,089 to 5,390 s each on 4 vCPUs (AMD EPYC, Intel Xeon).", "r²SCAN relaxation, 128 runs (163 atoms): 116 to 1,160 s each on 16 vCPUs (AMD EPYC, Intel Xeon).", "HSE06 single point, 4 runs (163 atoms): 442 to 1,558 s each on 16 vCPUs (AMD EPYC, Intel Xeon)."]}